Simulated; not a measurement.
{"formula": "NH4(HBr)Br", "space_group": "Imm2", "property": "refractive index and optical absorption", "method": {"name": "r²SCAN+rVV10 by independent particles, moved to HSE06's gap, without excitons, local fields, phonons or spin–orbit coupling", "program": "dft", "known_error": "In our tests on three crystals of molecules or rare-gas atoms the refractive index was 6 to 9% too high, partly because their relaxed cells are denser than the measured ones."}, "notes": ["The onsets rest on HSE06's gap, which is too narrow in such crystals, and leave out excitons, which lower a real edge and so take back much of that error, or reverse it. In our two tests, that gap lay 0.3 and 0.4 eV above the measured edge of absorption.", "The remaining notes are on the crystal's structure and ground state.", "In a crystal of molecules, the gap in r²SCAN+rVV10 was typically 35 to 45% narrower than by G₀W₀ in our tests."], "caution": "Some of these results are doubtful; see the notes after them.", "values": {"refractive_index_at_long_wavelengths": 1.66, "electronic_permittivity": 2.76, "refractive_index_at_589_nm": 1.69, "refractive_index_at_589_nm_by_polarisation": {"along a": 1.6, "along b": 1.6, "along c": 1.86}, "birefringence_at_long_wavelengths": 0.238, "birefringence_at_589_nm": 0.262, "abbe_number": 34, "onset_of_direct_absorption_at_1_per_μm_eV": 5.76, "onset_above_band_gap_eV": 0.05, "onset_of_direct_absorption_at_10_per_μm_eV": 6.19, "direct_absorption_at_589_nm_per_μm": 0, "efficiency_of_an_ideal_solar_cell_0.5_μm_thick_by_direct_absorption_percent": 0.0}, "structure": {"cell": {"a": 5.795, "b": 6.038, "c": 7.156}, "sites": [["N", "2a", 0, 0, 0], ["H", "2b", 0, 0.5, 0.0401], ["H", "4c", 0.1454, 0, 0.0832], ["H", "4d", 0, 0.1388, 0.9163], ["Br", "2b", 0, 0.5, 0.2513], ["Br", "2b", 0, 0.5, 0.7588]], "relaxed_in": "r²SCAN+rVV10", "starting_structure": "a calculated one from the Alexandria database"}, "ground_state": {"method": "r²SCAN+rVV10", "program": "dft", "energy_above_hull_meV_per_atom": 8, "magnetic_order": "none"}, "notes_on_the_results": {"notes": ["Every transition is moved up by 0.68 eV, which makes the least direct gap 5.74 eV, as in HSE06. The band gap in HSE06 is 5.71 eV, and without phonons nothing is absorbed between the two.", "The transition across r²SCAN+rVV10's least direct gap, at Γ, is allowed: its Kane energy 2|p|²/m is 5.03 eV, as a mean over polarisations (0.00 along a, 0.00 along b and 15 along c).", "Some polarisation reaches 1 per μm at 5.74 eV, and at 6.06 eV all of them do, a spread of 0.33 eV. By axis, it is first reached at 6.06 eV along a, 6.05 eV along b and 5.74 eV along c.", "Up to 13 eV, the mean ε₂, smoothed by 0.1 eV, has peaks of 4.7 at 6.6 eV, 4.4 at 9.2 eV and 3.8 at 10.3 eV.", "Spin–orbit coupling, which is left out, narrows the band gap by 0.07 eV, and may move the onsets by as much."]}, "run_times": {"this_property": ["HSE06 single point with band energies, 2 runs (8 atoms, 45 k-points): 5 s (bands at 1 k-point) and 6 s (bands at 4 k-points) on 16 vCPUs (Intel Xeon).", "r²SCAN+rVV10 single point with independent-particle optics (8 atoms, 5×5×5 k-mesh, 39 bands, k·p interpolation between the k-points): 25 s on 4 vCPUs (Intel Xeon).", "r²SCAN+rVV10 single point with independent-particle optics (8 atoms, 5×5×5 k-mesh, 1 k-point for the optics, 17 empty bands): 13 s on 4 vCPUs (Intel Xeon).", "Together these used 5.5 vCPU-minutes."]}}